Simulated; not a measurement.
{"step": "Rh(acac)(CO)2* + H* → Rh(CO)2* + Hacac*", "covered_by": "H*, 20 in the cell, or 11.2 a nm²", "abbreviations": {"Hacac": "acetylacetone (enol), C5H8O2", "acac": "acetylacetonate, C5H7O2"}, "face": "Rh(211)", "about": "Part of a network of reactions for the thermal atomic layer deposition of Rh on itself. The slab was cut from the crystal at rev-vdW-DF2's lattice (a = 3.811 Å), and is 8.4 Å thick, with its lowest 50% of atoms held. It has (111) terraces three atoms wide, between (100) steps. In rev-vdW-DF2's tests of this slab with Cl, CO and an adatom, a finer k-mesh than the energies' moved an energy of adsorption by up to 0.02 eV (1.3%), a wider cell (where the site was the same) by 0.006 eV (0.4%), and more held layers by 0.03 eV (1.7%), where the percentages are of those energies' mean size. The clean slab has no moment in rev-vdW-DF2, but r²SCAN+rVV10 has a magnetic state that is 2 meV an atom lower, which isn't used.", "method": "Plane-wave PAW DFT in our DFT code. rev-vdW-DF2 made the structures and vibrations, from starts that learned potentials proposed, and r²SCAN+rVV10, optB88-vdW and RPBE are single points on those structures. optB88-vdW is close kin to rev-vdW-DF2, so their agreement shows little. RPBE has no dispersion, so it binds large fragments too weakly, to the slab and to each other. A star marks what is adsorbed. Energies are electronic, with no zero-point energy unless they say so. PET-MAD ran with D3 dispersion. The slab is Rh120, with its lowest 60 atoms held, in a cell of 1.78 nm² by 25 Å, with a dipole correction. Its k-mesh is 2×2 shifted for structures and 2×2 shifted for energies, which are extrapolated from a Gaussian smearing of 0.2 eV. Each energy had a search for lower electronic states. rev-vdW-DF2's also tested for a magnet, and the other methods have spin only where it found one. In a bond or a structure the slab's atoms are marked (s) and the layer's (l), and z is from the slab's highest atom under the layer alone. Atoms count as bonded within 1.22 times the sum of their covalent radii plus 0.1 Å, and hollows of different stacking aren't told apart. Wavenumbers are with the slab held still, so by the reduced mass the stretch of a bond to one of its atoms is too low, by up to about half where that atom is much the lighter. The layer is held still too, so the stretch of a heavy atom's bond to one of its light atoms can be several times too low. The layer's copies are spectators, and whatever the equation names is added to them. Every structure has that same count, which stay whole on the slab but are arranged anew, and its energy is taken against the layer alone, as its own search arranged it, which needn't be the lowest way. What is added can squeeze the spectators into the rest of a small cell, which can cost more than on a wide face at this coverage. Only a metal atom that is added, bare or in a complex, may bond to spectators, and not if one of its ligands is their like. Any other bond to one counts as another species, and so as another step. Whether such a layer would form, or last at a process's temperature, isn't tested here. Each reactant and product is at its lowest found, in a cell of its own with the whole layer. But Rh(acac)(CO)2* was sought by landing the free molecule, so a lower form may lie behind a barrier. A path may pass through such a form, and the values still count from the given one.", "the_layer_alone_in_rev-vdW-DF2": {"copies_by_their_bonds": {"H to 2 Rh": 10, "H to 3 Rh": 10}}, "search": "The learned potential PET-MAD began 32 scans, tried tops in 80 further arrangements of the spectators, and refined the lowest. DFT tried 3 of its lowest paths, and a lower one may exist. Moves between sites, of the spectators too, are taken to be faster than the step.", "known_errors": ["Against 15 barriers of small molecules on Ru, Rh, Ir and NiAl, derived from measurements (three are those of functionals that match molecular beams, one of them RPBE), the mean absolute error was 0.41 eV (46% of the mean size) in rev-vdW-DF2, 0.50 (55%) in r²SCAN+rVV10, 0.35 (39%) in optB88-vdW and 0.16 (18%) in RPBE. On average rev-vdW-DF2 put the 7 from the gas 0.56 eV (77%) too low, the 5 splittings on the surface 0.29 eV (31%) too low and the 3 recombinations 0.28 eV (22%) too high. In rev-vdW-DF2, 29 differences between them of over 0.2 eV (0.87 on average) were 58% off, and 86% had the right sign. So rev-vdW-DF2 missed our pass mark (0.2 eV and 25%, with differences under 50% off and 85% right in sign). RPBE met it. Trends between faces are barely tested. No measured case had a halogen, a precursor or a large ligand, or was on Mo or a silicide.", "In all 26 whole reactions that were checked against tabulated enthalpies (of metal halides, carbonyls and RuO₄), all four methods put the way from the gaseous precursor to the film too far uphill, by a mean 1.6 to 1.9 eV a molecule (47% to 57% of the mean size). Their spread doesn't show this error, and how it's shared among the steps is unknown.", "That check is of clean faces. Among spectators only two values were checked, water's binding among O on Ru and CO's barrier to burning among O on Rh (with 0.44 of a layer, against the measured 0.5), and the mean absolute error was 0.18 eV (20% of the mean size) in rev-vdW-DF2, 0.33 (37%) in r²SCAN+rVV10, 0.18 (21%) in optB88-vdW and 0.27 (30%) in RPBE. These are too few for a pass.", "A lower arrangement may exist. A fragment that is no step's reactant has seldom had such a start.", "Of 161 random states and tops on covered faces, a search twice as long from another seed found one lower by over 0.1 eV for 29 (18%), by 1.12 eV at most, and only a higher one for 25. It found one for 1 of the 2 that had none.", "In 14 random cases with no spin in the narrower cells, VASP's r²SCAN+rVV10 gave the saddles' heights over their two ends within 0.008 eV of this program's on average (1.0% of their mean size), and 0.04 eV at worst."], "outcome": "The top is a saddle that was converged on DFT's forces, with a negative curvature along its mode. DFT relaxations from its two sides gave the structures before and after it. Those could stop at 0.05 eV/Å, so either may be a shelf and no true minimum. It's the highest point of a path of several stages, not all of which DFT followed.", "top_above_the_reactants_eV": {"covered": {"rev-vdW-DF2": 0.43, "r²SCAN+rVV10": 0.57, "optB88-vdW": 0.41, "RPBE": 0.33, "range": "0.24 eV, 55% of their mean size (0.16 eV without RPBE)"}, "clean": {"rev-vdW-DF2": 0.82, "r²SCAN+rVV10": 0.99, "optB88-vdW": 0.86, "RPBE": 0.72}}, "rates": {"about": "By transition-state theory, at kT/h over the highest in free energy of the top and the two sides, with no tunnelling, diffusion or count of equivalent paths. Where two fragments meet, a constant is per site, and is to be multiplied by both coverages. The adsorbate's atoms vibrate harmonically on a rigid slab, with imaginary modes and those under 50 cm⁻¹ raised to that, which understates the entropy of what is loosely bound. They leave out the layer's own vibrations and the entropy of its arrangements. The products apart have no energy here, so no rise to them is counted.", "°C": [200, 300, 400], "forward": {"rev-vdW-DF2_zero_point_change_to_the_top_eV": -0.08, "rev-vdW-DF2_prefactor_over_the_top_at_300_°C_per_s": "1.3e+13", "log10_rate_constant_per_s": {"rev-vdW-DF2": [9.3, 10.0, 10.5], "r²SCAN+rVV10": [7.8, 8.8, 9.5], "optB88-vdW": [9.5, 10.2, 10.7], "RPBE": [10.4, 10.9, 11.3], "range": [2.6, 2.1, 1.8], "range_without_RPBE": [1.7, 1.4, 1.2]}}}, "in_rev-vdW-DF2": {"apart": {"Rh(acac)(CO)2*": "Rh to 5 Rh; C to 1 Rh (×4); O to 1 Rh", "H*": "H to 2 Rh"}, "along_the_path": {"before": {"eV_against_the_top_on_the_structures_mesh": -0.55, "parting_Rh1–O7_Å": 2.19, "forming_O7–H20_Å": 2.65, "bonded": "Rh to 5 Rh; C to 1 Rh (×4); O to 1 Rh; H to 2 Rh"}, "top": {"eV_against_the_top_on_the_structures_mesh": 0.0, "parting_Rh1–O7_Å": 2.43, "forming_O7–H20_Å": 1.38, "bonded": "Rh to 5 Rh; C to 1 Rh (×4); O to 1 Rh; H to 1 Rh"}, "after": {"eV_against_the_top_on_the_structures_mesh": -0.82, "parting_Rh1–O7_Å": 2.53, "forming_O7–H20_Å": 1.03, "bonded": "Rh to 5 Rh; C to 1 Rh (×4); O to 1 Rh"}}, "at_the_top": {"bonds_to_the_slab_Å": {"Rh1–Rh(s)": [2.68, 2.69, 2.71, 2.72, 2.76], "C8–Rh(s)": [2.22], "C10–Rh(s)": [2.42], "O15–Rh(s)": [2.02], "C16–Rh(s)": [1.97], "C18–Rh(s)": [1.97], "H20–Rh(s)": [1.74]}, "own_bonds_Å": {"C2–C6": 1.49, "C6–O7": 1.28, "C6–C8": 1.44, "C8–C10": 1.45, "C10–C11": 1.51, "C10–O15": 1.31, "Rh1–C16": 2.02, "C16–O17": 1.18, "Rh1–C18": 2.02, "C18–O19": 1.18}, "bader_charge_e": -0.36, "bader_charges_e": {"Rh1": 0.32, "C2": 0.01, "C6": 0.77, "O7": -1.06, "C8": -0.1, "C10": 0.67, "C11": 0.02, "O15": -1.02, "C16": 0.84, "O17": -1.07, "C18": 0.83, "O19": -1.08}, "work_function_eV": {"the_layer_alone": 5.7, "with_it": 5.23}, "wavenumbers_cm-1": "784i 36 46 58 69 75 77 97 115 125 144 163 196 200 209 220 241 272 309 333 362 367 379 382 389 394 404 477 521 572 610 766 804 848 897 908 976 988 992 1003 1166 1210 1304 1332 1344 1387 1411 1419 1422 1436 1482 1802 1821 2923 2932 3005 3009 3044 3059 3073", "to_the_nearest_spectators_Å": ["H13–H(l) 2.28", "H4–H(l) 2.62", "C8–H(l) 2.69"], "structure_Å": "Rh1 0.00 0.00 0.87; C2 2.39 -1.80 3.29; H3 3.21 -2.31 3.81; H4 1.98 -2.49 2.53; H5 1.57 -1.57 3.98; C6 2.85 -0.56 2.59; O7 1.96 0.32 2.27; C8 4.24 -0.40 2.28; H9 4.87 -1.20 2.68; C10 4.94 0.86 2.11; C11 6.40 0.92 2.50; H12 6.44 1.19 3.57; H13 6.92 1.70 1.94; H14 6.91 -0.04 2.36; O15 4.33 2.01 1.97; C16 -1.31 1.32 1.66; O17 -1.27 1.95 2.65; C18 -0.90 -1.58 1.75; O19 -0.81 -2.09 2.81; H20 2.19 0.77 0.99; Rh(s) -0.30 1.37 -1.51; Rh(s) 0.26 -1.27 -1.51; Rh(s) 2.09 0.49 -0.73; Rh(s) -2.41 0.97 0.06; Rh(s) -1.87 -1.74 0.05; Rh(s) 4.55 -0.40 0.08; Rh(s) 3.97 2.22 0.00; H(l) 6.84 1.45 -0.32; H(l) 3.30 -3.37 0.44; H(l) 5.85 -1.52 0.44"}}, "notes": ["Some of the clean face's values are from a cell of another width."], "doubts": ["Some of these results are doubtful; see the notes after them."], "notes_on_the_results": {"doubts": ["In rev-vdW-DF2 1 of 4 starts of Rh(acac)(CO)2* on the clean face didn't stay as they were. The lowest of those became Rh(CO)2* + acac*, 0.12 eV above the given state, which may be short-lived.", "Past the top the new bond has formed, but the products are still joined. DFT didn't follow the rest of the way, so the barrier may be too low."]}, "run_times": ["a search for a fragment's layers with the learned potential PET-MAD (162 atoms): 3,652 s on 16 vCPUs (AMD EPYC).", "anneals by molecular dynamics, and relaxations with a learned potential, and not DFT (140 atoms): 106 s on one shared H100.", "relaxations with a learned potential, and not DFT (140 atoms): 1 s on one shared H100.", "rev-vdW-DF2 relaxation of a slab in our DFT code, 4 runs (140 atoms): 114 to 231 s each on 16 vCPUs (AMD EPYC).", "rev-vdW-DF2 single point on a slab in our DFT code, with a search for lower electronic states, 4 runs (140 to 160 atoms): 67 to 1,032 s each on 16 vCPUs (AMD EPYC, Intel Xeon).", "a search for a fragment's poses with the learned potential PET-MAD (139 atoms): 3,002 s on 16 vCPUs (Intel Xeon).", "a search for a step's saddles with the learned potential PET-MAD, 2 runs (140 to 160 atoms): 3,586 to 3,832 s each on 16 vCPUs (AMD EPYC).", "a search for a fragment's poses among spectators with the learned potential PET-MAD (159 atoms): 2,738 s on 16 vCPUs (Intel Xeon).", "rev-vdW-DF2 search for a saddle and its ends in our DFT code, with the learned potential PET-MAD choosing the steps (160 atoms): 13,989 s on 16 vCPUs (Intel Xeon).", "r²SCAN+rVV10 single point on a slab in our DFT code, with a search for lower electronic states, 2 runs (140 to 160 atoms): 243 to 398 s each on 16 vCPUs (AMD EPYC, Intel Xeon).", "optB88-vdW single point on a slab in our DFT code, with a search for lower electronic states, 2 runs (140 to 160 atoms): 122 to 143 s each on 16 vCPUs (AMD EPYC, Intel Xeon).", "RPBE single point on a slab in our DFT code, with a search for lower electronic states, 2 runs (140 to 160 atoms): 112 to 126 s each on 16 vCPUs (AMD EPYC).", "rev-vdW-DF2 force constants of an adsorbate by finite differences in our DFT code, 4 runs (160 atoms): 1,601 to 4,671 s each on 16 vCPUs (AMD EPYC, Intel Xeon)."]}